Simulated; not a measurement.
{"formula": "Ba3Pt8In", "space_group": "R3m", "property": "orbital make-up of the electronic states", "method": {"name": "r²SCAN, with Löwdin's projections of the states", "program": "our DFT code", "known_error": "In our tests on 61 crystals, our DFT code and VASP agreed within 0.05 eV on a centre and 1 point on a share nine times in ten, but another choice of orbitals often changes a share by 10 to 60% of itself, and typically moves a centre by 0.1 eV, or by 0.3 for an early metal's d and 0.7 for a metal's p."}, "notes": ["Our DFT code projects the states on free atoms' orbitals, made orthogonal by Löwdin's method, and our own script averages over energy, so counts and shares are approximate.", "A shell's centre is the mean energy of the middle 80% of its filled states, over all its element's atoms, and its marks are the means around their 10% and 90% points. Its count includes its share of the bonds, so a formally empty shell has one too.", "Energies are from the Fermi level, and states are counted down to −12 eV, or −17 for Ba 5p, In 5s and In 5p. A shell may have gaps between its marks, so its centre is a mean and needn't be a level. Weight in a distant band can pull a mark far out, and the centre too.", "Densities of states are of both spins, and are converged to about 5%, except beside narrow peaks and in dips. Those at the Fermi level are averaged over about 0.1 eV, so beside a steep edge they take in its tail.", "The rest of the states lies in shells that aren't named, such as most elements' outer s, or in no orbital, as between the atoms. Most metals' empty p shells aren't projected on, so their neighbours' counts and shares take in part of that weight.", "The empty d shell of Ba is projected on for the shares, and not for the counts.", "The d shell of Ba is wide enough to take in part of the neighbours' states, so its weight at the Fermi level can be too high.", "These states are calculated without spin–orbit coupling, which would split Ba 5p, In 5p and Pt 5d."], "structure": {"cell": {"a": 5.581, "c": 27.319}, "sites": [["Ba", "3a", 0, 0, 0], ["Ba", "3a", 0, 0, 0.1264], ["Ba", "3a", 0, 0, 0.5035], ["Pt", "3a", 0, 0, 0.313], ["Pt", "3a", 0, 0, 0.8139], ["Pt", "9b", 0.166, 0.834, 0.8995], ["Pt", "9b", 0.1689, 0.8311, 0.3946], ["In", "3a", 0, 0, 0.6273]], "relaxed_in": "r²SCAN", "starting_structure": "a calculated one from the Alexandria database"}, "values": {"filled_shells": {"Ba 5p": {"electrons_per_atom": 5.9, "centre_eV": -13.27, "lower_mark_eV": -14.1, "upper_mark_eV": -11.2}, "Pt 5d": {"electrons_per_atom": 9.1, "centre_eV": -2.98, "lower_mark_eV": -5.0, "upper_mark_eV": -1.3}, "In 5s": {"electrons_per_atom": 1.6, "centre_eV": -4.78, "lower_mark_eV": -7.4, "upper_mark_eV": -0.9}, "In 5p": {"electrons_per_atom": 1.8, "centre_eV": -3.96, "lower_mark_eV": -8.8, "upper_mark_eV": -1.3}}, "states_at_the_fermi_level_per_eV_per_atom": 0.28, "mean_states_per_eV_per_atom_in_ranges_from_the_fermi_level": {"−1.5 to 0 eV": 0.64, "−0.3 to 0 eV": 0.29, "0 to 0.3 eV": 0.36, "0 to 1.5 eV": 0.41}, "shares_at_the_fermi_level_percent": {"Pt 5d": 74, "Ba 5d": 9, "In 5p": 5, "the rest": 12}, "states_at_the_fermi_level_per_eV_per_atom_of_its_element": {"Ba 5d": 0.1, "Pt 5d": 0.31, "In 5s": 0.009, "In 5p": 0.16}}, "ground_state": {"method": "r²SCAN", "program": "our DFT code", "energy_above_hull_meV_per_atom": 34, "magnetic_order": "none"}, "notes_on_the_results": {"notes": ["Within 1.5 eV of the Fermi level the density of states, per eV and atom and averaged over about 0.1 eV, is highest (1.28) at −1.30 eV. Within 1.5 eV of the Fermi level it is lowest (0.23) at +0.60 eV."]}, "run_times": {"this_property": ["Our DFT code, r²SCAN single point with density of states, 2 runs (12 atoms, 8×8×8 k-mesh, 14×14×14 k-mesh for the density of states): 61 to 78 s each on 16 vCPUs (AMD EPYC).", "Of these, the runs added for the analysis of the shells (methods run: r²SCAN) used 21 vCPU-minutes.", "Of these, the runs added for the analysis of the Fermi level (methods run: r²SCAN) used 16 vCPU-minutes.", "A calculation may also rest on runs that weren't added for it."]}}